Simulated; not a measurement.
{"material": "amorphous Ga₂O₃", "defect": "electrons trapped by the film itself, singly and as a closed-shell pair", "method": "These results are calculated by density functional theory, in the hybrid HSE06 unless a key names another functional. The film is modelled by 6 periodic cells, with no surface, which were chosen from 8 for a low energy and a wide gap. First the learned potential PET-MAD-S 1.6 quenched them from the melt at about 50 K/ps, with springs to keep hot anions from pairing. r²SCAN then aged each by keeping whichever of over 100 local disturbances lowered it, and r²SCAN+rVV10 relaxed it to zero stress. Plain r²SCAN then relaxed its atoms once more. Each site is one cell, with the deepest trap that was found in it at each charge. A pair can lie elsewhere than a single carrier, or switch several bonds, so U needn't be one trap's. Our plane-wave PAW DFT code relaxed each charge at fixed volume and spin, first in r²SCAN (500 eV) from distorted starts and from the neighbouring charges' structures, and then in HSE06 (450 eV) from the best of those, at the k-point (¼, ¼, ¼), with Γ too for the band edges. Spin–orbit coupling and zero-point motion are left out. Charged cells have Kumagai and Oba's correction, and vertical levels that of Gake et al., both in our own code, with the film's dielectric constants from perturbation theory in r²SCAN, at Γ in one to three of its cells.", "known_error": "In our tests, mostly on vacancies, H and main-group guests in oxides and nitrides, a site's thermodynamic level in HSE06 moved by 0.05 eV in VASP at the same structures (root mean square), by 0.2 in a cell four times as large, and by 0.2 with 60% more starts, which moved a mean of six sites by 0.1. Most hardly moved, and a few by 1 eV or more. Those starts moved HSE06's vertical levels by 0.4 eV, and formation energies in both HSE06 and r²SCAN by 0.2, apart from two sites in Si₃N₄. Where we compared them, HSE06's gaps of such cells lay from about 1.5 eV under measured ones (SiO₂ and AlN) to about 1 over (Nb₂O₅), so whether a level near an edge is in a real film's gap isn't settled.", "check_against_measurements": "In HSE06, eleven vertical levels in amorphous oxides were 0.9 eV from measured absorption, photoemission and detrapping energies (root mean square), which misses our bar of 0.6, though an absorption also has the attraction that these leave out. The error in a change was 1.2 eV, against 2.1 for predicting none. HSE06's thermodynamic levels in two silicate glasses failed against redox potentials in melts: under 80% of pairs were in order, and changes were worse than predicting none. A melt compensates each charge and these cells don't, and the errors follow the defect's charge, by about 1 eV for each unit.", "definitions": "A level is the Fermi level at which two relaxed charges are equal in energy, whatever barrier lies between them. A vertical level keeps the atoms of its first charge, and has no attraction between electron and hole. Each method's edges are its own highest filled and lowest empty levels of the same cell with nothing added. They can be tail states, and they and the film's own traps can lie on the miscoordinated atoms that a fast quench leaves. U is the level at which a charge gains an electron less that at which it loses one. A carrier counts as spread if under about half of it lies in a sphere of 15 atoms' volume. So small a cell can't hold a shallow, hydrogen-like state. A state with no unpaired electron is spin-restricted. Each method has its own state of each charge, which is the lowest that it found, except that one with a spread carrier has to be 0.7 eV lower to count. Charges that weren't tried can be lower, as the film itself can trap further carriers. A bond is any contact within 0.45 Å of the covalent radii's sum that no third atom bridges at over 80°. An atom's spin or share is that in its Voronoi cell.", "charges_tried": ["0", "−1", "−2"], "site": "5 of 6", "the_host_cells_atoms_by_number_of_bonds_in_r2scan": {"Ga": {"4": 17, "5": 22, "6": 3}, "O": {"2": 1, "3": 54, "4": 8}}, "structure_before_relaxing_made_from_the_r2scan_host": {"lattice_angstrom": [[10.882, 0.037, -0.084], [0.038, 10.499, -0.013], [-0.081, -0.012, 10.532]], "positions_angstrom": {"Ga1": [6.39, 2.27, 8.42], "Ga2": [7.03, 3.82, 4.78], "Ga3": [2.25, 4.35, 4.91], "Ga4": [0.13, 8.71, 8.74], "Ga5": [3.5, 2.39, 10.21], "Ga6": [4.71, 9.32, 2.86], "Ga7": [4.74, 5.57, 3.38], "Ga8": [6.81, 8.85, 5.44], "Ga9": [7.49, 9.39, 2.06], "Ga10": [9.65, 9.71, 4.56], "Ga11": [5.75, 0.45, 0.28], "Ga12": [3.3, 2.16, 6.96], "Ga13": [8.71, 1.4, 6.09], "Ga14": [9.72, 4.22, 1.78], "Ga15": [6.18, 3.78, 1.15], "Ga16": [8.01, 6.52, 3.33], "Ga17": [10.08, 4.19, 5.67], "Ga18": [5.25, 7.58, 8.38], "Ga19": [0.63, 6.13, 3.08], "Ga20": [3.73, 9.44, 6.24], "Ga21": [4.33, 2.37, 3.46], "Ga22": [3.18, 7.29, 1.44], "Ga23": [5.77, 1.2, 5.47], "Ga24": [9.52, 2.74, 8.77], "Ga25": [3.07, 5.84, 9.56], "Ga26": [6.02, 7.25, 0.77], "Ga27": [4.87, 4.76, 6.8], "Ga28": [2.9, 10.19, 8.76], "Ga29": [0.58, 1.2, -0.06], "Ga30": [8.49, 0.08, 9.2], "Ga31": [8.65, 1.69, 1.49], "Ga32": [2.4, 0.4, 1.94], "Ga33": [0.32, 1.85, 3.88], "Ga34": [8.45, 7.88, 9.49], "Ga35": [7.88, 5.08, 9.71], "Ga36": [0.38, 5.89, -0.16], "Ga37": [10.35, 8.97, 1.28], "Ga38": [7.83, 6.4, 6.58], "Ga39": [0.29, 7.05, 6.09], "Ga40": [1.63, 9.01, 3.83], "Ga41": [1.24, 3.59, 8.26], "Ga42": [2.48, 4.13, 1.76], "O43": [3.3, 8.77, 4.62], "O44": [4.2, 0.75, 2.54], "O45": [6.68, 0.57, 9.2], "O46": [1.09, 10.23, 9.18], "O47": [3.31, 4.25, 0.1], "O48": [1.93, 6.86, 0.17], "O49": [5.47, 10.03, 6.07], "O50": [6.59, 7.87, 9.62], "O51": [7.78, 3.4, 8.97], "O52": [6.71, 4.86, 6.34], "O53": [6.95, 1.89, 6.66], "O54": [4.81, 3.92, 2.36], "O55": [4.06, 1.87, 5.28], "O56": [8.02, 7.46, 4.92], "O57": [10.19, 2.4, 2.28], "O58": [9.59, 5.05, 0.06], "O59": [0.23, 2.86, 9.76], "O60": [0.67, 10.34, 1.18], "O61": [6.36, 7.61, 6.83], "O62": [7.96, 3.42, 1.56], "O63": [9.43, 1.32, -0.16], "O64": [10.18, 0.94, 4.99], "O65": [4.86, 3.08, 7.71], "O66": [0.5, 3.53, 4.64], "O67": [2.97, 9.03, 2.12], "O68": [3.84, 8.72, 7.99], "O69": [7.64, 7.46, 1.82], "O70": [0.21, 8.63, 5.06], "O71": [11.5, 7.93, 2.47], "O72": [10.33, 7.66, 10.18], "O73": [4.34, 5.92, 8.11], "O74": [3.88, 0.43, 10.1], "O75": [8.68, 3.15, 5.12], "O76": [9.2, 9.07, 8.25], "O77": [1.01, 7.71, 7.57], "O78": [4.12, 4.98, 5.07], "O79": [0.69, 4.83, 1.65], "O80": [2.37, 3.75, 6.66], "O81": [9.24, 1.18, 7.84], "O82": [6.21, 2.33, 4.04], "O83": [9.22, -0.9, 2.78], "O84": [6.7, 5.23, 3.6], "O85": [2.81, 5.82, 2.65], "O86": [6.5, 5.37, 0.25], "O87": [10.45, 3.56, 7.34], "O88": [1.27, 6.02, 4.84], "O89": [5.7, 9.27, 1.15], "O90": [4.94, 7.18, 2.47], "O91": [2.6, 3.2, 3.38], "O92": [2.5, 2.25, 8.68], "O93": [1.51, 0.41, 3.61], "O94": [8.66, 9.34, 0.27], "O95": [6.35, 9.35, 3.68], "O96": [9.68, 5.94, 6.08], "O97": [2.8, 0.35, 7.02], "O98": [7.14, 0.73, 1.64], "O99": [4.34, 7.11, -0.1], "O100": [8.36, 6.29, 8.43], "O101": [9.62, 5.59, 3.08], "O102": [5.41, 2.44, 10.53], "O103": [2.17, 1.97, 0.94], "O104": [1.34, 5.28, 8.9], "O105": [8.18, 10.11, 5.59]}}, "gap_in_hse06_ev": 3.75, "gap_in_r2scan_ev": 2.52, "levels": [{"charges": "0/−1", "above_valence_edge_in_hse06_ev": null, "below_conduction_edge_in_hse06_ev": null, "notes_on_hse06": ["Here there is no value, as a carrier is spread over the cell at charge −1."]}, {"charges": "−1/−2", "above_valence_edge_in_hse06_ev": null, "below_conduction_edge_in_hse06_ev": null, "notes_on_hse06": ["Here there is no value, as a carrier is spread over the cell at charge −1."]}, {"charges": "0/−2", "above_valence_edge_in_hse06_ev": 4.18, "below_conduction_edge_in_hse06_ev": -0.43, "above_valence_edge_in_r2scan_ev": 3.24, "notes_on_hse06": ["Here it lies above the conduction edge, so charge −2 is at best metastable."]}], "vertical_levels": [{"from_charge": "−2", "to_charge": "−1", "above_valence_edge_in_hse06_ev": 1.55, "below_conduction_edge_in_hse06_ev": 2.2}], "states_in_hse06": [{"charge": "0", "unpaired_electrons": 0, "lowest_of_the_charges_tried_at_fermi_levels": "throughout the gap", "unpaired_electrons_tried_in_either_method": [0], "starts": {"HSE06": 1, "r²SCAN": 2}, "largest_force_ev_per_angstrom": 0.021, "relaxed_positions_of_atoms_that_moved_over_0.15_angstrom": {"O43": [3.15, 8.66, 4.73]}}, {"charge": "−1", "unpaired_electrons": 1, "carriers": "some spread over the cell", "atoms_with_most_spin": [{"atom": "Ga27", "spin": 0.02, "bonds": "O at 1.84, O at 1.89, O at 1.90, O at 1.91 Å"}], "unpaired_electrons_tried_in_either_method": [1], "starts": {"HSE06": 6, "r²SCAN": 10}, "largest_force_ev_per_angstrom": 0.015}, {"charge": "−2", "unpaired_electrons": 0, "carriers": "bound", "correction_included_in_hse06_ev": 0.29, "shortest_new_or_shortened_unbridged_contacts_between_the_films_cations": ["Ga10–Ga40 at 2.62 Å"], "trapped_pairs": [{"what": "a pair of electrons", "mainly_on": [{"atom": "Ga40", "share": 0.35, "bonds": "O at 1.91, O at 1.94, Ga at 2.62 Å"}, {"atom": "O93", "share": 0.11, "bonds": "Ga at 1.83, Ga at 1.87, Ga at 1.94 Å"}, {"atom": "O70", "share": 0.11, "bonds": "Ga at 1.88, Ga at 1.92, Ga at 2.08, Ga at 2.26 Å"}]}], "unpaired_electrons_tried_in_either_method": [0], "starts": {"HSE06": 1, "r²SCAN": 24}, "largest_force_ev_per_angstrom": 0.042, "relaxed_positions_of_atoms_that_moved_over_0.15_angstrom": {"Ga1": [6.5, 2.19, 8.17], "Ga3": [2.21, 4.51, 4.88], "Ga4": [-0.07, 8.84, 8.32], "Ga6": [4.65, 9.36, 3.01], "Ga8": [6.93, 8.89, 5.73], "Ga9": [7.38, 9.58, 2.33], "Ga10": [9.99, 9.63, 4.35], "Ga13": [8.79, 1.24, 6.01], "Ga16": [8.08, 6.58, 3.48], "Ga18": [5.19, 7.52, 8.63], "Ga19": [0.17, 6.36, 3.08], "Ga20": [3.94, 9.41, 6.41], "Ga23": [5.84, 0.99, 5.18], "Ga26": [6.12, 7.36, 0.93], "Ga27": [4.64, 4.69, 6.81], "Ga34": [8.45, 7.82, 9.28], "Ga36": [0.35, 6.19, -0.03], "Ga37": [10.23, 9.14, 1.25], "Ga38": [7.5, 6.24, 6.65], "Ga39": [-0.14, 7.0, 5.77], "Ga40": [1.71, 9.4, 4.21], "Ga42": [2.47, 4.34, 1.82], "O43": [3.52, 9.04, 4.69], "O48": [2.04, 6.99, 0.11], "O49": [5.64, 10.07, 6.37], "O52": [6.5, 4.7, 6.32], "O53": [7.0, 1.75, 6.44], "O56": [7.49, 7.28, 5.06], "O61": [6.22, 7.62, 7.06], "O62": [8.02, 3.34, 1.44], "O64": [10.34, 0.91, 4.98], "O68": [3.74, 8.63, 8.11], "O69": [7.66, 7.7, 2.08], "O70": [-0.97, 7.68, 4.22], "O71": [10.83, 7.46, 1.53], "O72": [10.34, 7.5, 9.37], "O76": [8.92, 9.14, 8.03], "O77": [0.6, 8.28, 6.76], "O78": [4.05, 5.18, 5.07], "O80": [2.57, 3.85, 6.64], "O83": [9.21, -0.46, 2.65], "O85": [3.0, 5.94, 2.6], "O86": [6.59, 5.39, 0.44], "O88": [1.13, 6.09, 4.69], "O89": [5.69, 9.35, 1.29], "O90": [5.04, 7.35, 2.62], "O93": [1.74, 0.74, 3.62], "O94": [8.81, 9.24, 0.07], "O95": [6.27, 9.79, 3.93], "O96": [9.43, 5.81, 6.1], "O99": [4.46, 7.09, 0.0], "O100": [8.09, 6.16, 8.42], "O101": [9.46, 5.37, 3.13], "O102": [5.31, 2.43, 10.72], "O105": [8.44, 9.95, 5.44]}}]}